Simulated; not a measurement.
{"formula": "Ca2Mg3Ga", "space_group": "R-3m", "property": "Bader charges", "method": {"name": "r²SCAN, with Bader's analysis of the density", "program": "our DFT code", "known_error": "In our tests on over 100 crystals, our DFT code's and VASP's mean charges of an element differed by 0.01 e in the median, and by about 0.3 e at most, in perchlorates, where our DFT code's match a calculation with all the electrons."}, "notes": ["A Bader charge is not an oxidation state: in a salt it's usually smaller, and in an alloy it also counts how the atoms share the space.", "Our own script averages the atoms' charges, and gives any maximum of the density on a bond between two like atoms of a non-metal or metalloid to those atoms.", "Electrons between the atoms, as in an electride, count as an atom's unless the density has a maximum there."], "caution": "Some of these results are doubtful; see the notes after them.", "structure": {"cell": {"a": 6.01, "c": 14.796}, "sites": [["Ca", "6c", 0, 0, 0.3727], ["Mg", "9d", 0.5, 0, 0.5], ["Ga", "3a", 0, 0, 0]], "relaxed_in": "r²SCAN", "starting_structure": "a calculated one from the Alexandria database"}, "values": {"mean_charges_e": {"Ca": 1.26, "Mg": null, "Ga": -2.45}, "mean_basin_volumes_Å3": {"Ca": 17.2, "Mg": 19.5, "Ga": 47.0}, "electrons_outside_the_atoms_per_formula_unit": null}, "ground_state": {"method": "r²SCAN", "program": "our DFT code", "energy_above_hull_meV_per_atom": 45, "magnetic_order": "none"}, "notes_on_the_results": {"notes": ["The density has maxima away from the nuclei, whose 1.34 electrons per formula unit belong to no atom.", "Some are so faint that a small change of the density could remove them. Mg has +0.43 e with them and about −0.02 without, so its charge is not settled.", "The basins leave out 9% of the cell, where the density is under 0.001 electrons per bohr³ or belongs to no atom."]}, "run_times": {"this_property": ["Our DFT code, r²SCAN single point with Bader charges (6 atoms, 8×8×8 k-mesh): 18 s on 4 vCPUs (AMD EPYC)."]}}